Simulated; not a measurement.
{"formula": "In5Cl9", "space_group": "R-3c", "property": "phonon spectrum", "method": {"name": "harmonic phonons by finite displacements in r²SCAN+rVV10", "program": "Our DFT code for the forces and phonopy 4.13 for the interpolation, with our own scripts for the force constants and sums", "known_error": "In our tests of r²SCAN, 11 of 136 crystals with a measured structure had an imaginary mode, and in 7 crystals whose lowest mode was at 20i to 73i cm⁻¹, VASP's lay within 9 cm⁻¹ of it."}, "notes": ["The force constants are from frozen waves at 4 distinct wavevectors, on a superlattice that is at least 18 Å across.", "The LO–TO splitting is from Born charges and ε∞ found by perturbation theory in our DFT code with r²SCAN.", "The optical frequencies at Γ are without the shift of the longitudinal modes.", "The zone's boundary is listed only where a wave doubles the cell.", "The dispersion's lines are in the reciprocal axes of the conventional cell, and run from Γ up to the wave that doubles the primitive cell. A point with * is interpolated, which is least sure for the lowest branches, and can make a real mode imaginary. At ζ = 0 the longitudinal modes have their shift for that direction.", "A negative frequency is an imaginary one.", "Wavevectors q are in the reciprocal axes of the conventional cell.", "The remaining notes are on the crystal's structure and ground state.", "The gap of a halide in r²SCAN+rVV10 is typically 25 to 35% too narrow, by our tests."], "caution": "Some of these results are doubtful; see the notes after them.", "values": {"has_imaginary_modes": true, "most_imaginary_frequency_cm-1": -30, "most_imaginary_at": "Γ", "highest_frequency_cm-1": 319, "optical_frequencies_at_gamma_cm-1": [-30, -17, -17, -10, 8, 8, 14, 19, 20, 20, 28, 28, 28, 34, 34, 35, 35, 36, 42, 48, 54, 54, 55, 55, 55, 68, 68, 79, 79, 80, 80, 81, 83, 83, 92, 92, 92, 94, 94, 98, 99, 106, 107, 108, 108, 113, 120, 120, 125, 125, 132, 143, 150, 153, 153, 157, 157, 174, 174, 178, 178, 192, 192, 200, 200, 202, 204, 256, 260, 288, 288, 291, 291, 293, 293, 302, 302, 305, 305, 307, 309], "highest_longitudinal_frequency_at_gamma_cm-1": 315, "frequencies_at_zone_boundary_cm-1": {"q = (0, 1/2, 1)": [-17, -16, -14, 11, 12, 12, 14, 16, 21, 22, 22, 26, 27, 29, 29, 30, 36, 38, 40, 41, 41, 43, 50, 50, 53, 56, 58, 62, 63, 71, 75, 77, 77, 78, 83, 83, 86, 87, 88, 89, 94, 99, 101, 102, 106, 109, 111, 114, 118, 120, 121, 122, 127, 129, 146, 152, 152, 153, 160, 162, 170, 172, 173, 181, 191, 191, 198, 207, 207, 216, 256, 258, 287, 289, 291, 292, 293, 300, 301, 302, 304, 306, 306, 319], "q = (1/2, 0, 1/2)": [-15, -15, -10, -10, 14, 14, 21, 21, 23, 23, 27, 27, 28, 28, 30, 30, 32, 32, 38, 38, 39, 39, 47, 47, 50, 50, 63, 63, 73, 73, 75, 75, 79, 79, 82, 82, 85, 85, 88, 88, 99, 99, 103, 103, 107, 107, 110, 110, 118, 118, 122, 122, 130, 130, 148, 148, 151, 151, 162, 162, 171, 171, 180, 180, 195, 195, 199, 199, 209, 209, 258, 258, 290, 290, 291, 291, 294, 294, 302, 302, 306, 306, 312, 312], "q = (0, 0, 3/2)": [-11, -11, -11, -11, 12, 12, 19, 19, 19, 19, 30, 30, 30, 30, 30, 30, 36, 36, 40, 40, 40, 40, 54, 54, 58, 58, 58, 58, 62, 62, 65, 65, 79, 79, 79, 79, 90, 90, 90, 90, 102, 102, 108, 108, 108, 108, 113, 113, 118, 118, 121, 121, 121, 121, 154, 154, 154, 154, 157, 157, 173, 173, 173, 173, 198, 198, 198, 198, 210, 210, 258, 258, 288, 288, 288, 288, 299, 299, 303, 303, 308, 308, 308, 308]}, "dispersion_cm-1": {"(ζ, 0, 0)": {"ζ = 0": [-30, -17, -17, -10, 0, 0, 0, 8, 14, 18, 19, 20, 28, 28, 28, 34, 34, 35, 35, 36, 42, 48, 53, 53, 55, 55, 55, 68, 68, 74, 79, 79, 80, 80, 81, 83, 83, 92, 92, 94, 94, 97, 98, 99, 106, 107, 107, 107, 113, 120, 121, 125, 131, 132, 143, 150, 153, 153, 157, 170, 174, 174, 178, 178, 192, 192, 200, 202, 203, 204, 256, 260, 288, 288, 291, 293, 293, 300, 302, 305, 305, 307, 309, 315], "ζ = 3/4*": [-16, -14, -9, -7, 10, 11, 17, 18, 19, 22, 22, 26, 27, 28, 31, 31, 32, 36, 38, 41, 44, 46, 48, 50, 50, 54, 58, 60, 64, 71, 72, 77, 78, 79, 80, 83, 87, 87, 91, 94, 95, 98, 99, 102, 108, 109, 113, 115, 116, 118, 122, 123, 126, 127, 149, 152, 152, 154, 158, 161, 170, 171, 177, 178, 193, 196, 198, 202, 205, 217, 257, 259, 288, 289, 289, 291, 296, 298, 302, 304, 304, 306, 308, 315], "ζ = 3/2": [-17, -16, -14, 11, 12, 12, 14, 16, 21, 22, 22, 26, 27, 29, 29, 30, 36, 38, 40, 41, 41, 43, 50, 50, 53, 56, 58, 62, 63, 71, 75, 77, 77, 78, 83, 83, 86, 87, 88, 89, 94, 99, 101, 102, 106, 109, 111, 114, 118, 120, 121, 122, 127, 129, 146, 152, 152, 153, 160, 162, 170, 172, 173, 181, 191, 191, 198, 207, 207, 216, 256, 258, 287, 289, 291, 292, 293, 300, 301, 302, 304, 306, 306, 319]}, "(ζ, ζ, 0)": {"ζ = 0": [-30, -17, -17, -10, 0, 0, 0, 8, 14, 18, 19, 20, 28, 28, 28, 34, 34, 35, 35, 36, 42, 48, 53, 53, 55, 55, 55, 68, 68, 74, 79, 79, 80, 80, 81, 83, 83, 92, 92, 94, 94, 97, 98, 99, 106, 107, 107, 107, 113, 120, 121, 125, 131, 132, 143, 150, 153, 153, 157, 170, 174, 174, 178, 178, 192, 192, 200, 202, 203, 204, 256, 260, 288, 288, 291, 293, 293, 300, 302, 305, 305, 307, 309, 315], "ζ = 1/3*": [-16, -14, -12, -7, 8, 12, 16, 19, 21, 22, 23, 26, 27, 28, 28, 32, 34, 36, 38, 38, 39, 43, 47, 50, 53, 59, 62, 63, 66, 71, 76, 78, 78, 80, 82, 83, 85, 87, 87, 91, 96, 98, 99, 101, 105, 109, 113, 113, 117, 119, 121, 124, 126, 131, 146, 151, 152, 152, 160, 164, 169, 173, 175, 181, 191, 194, 198, 204, 205, 213, 257, 258, 289, 289, 291, 292, 293, 295, 301, 304, 305, 306, 308, 318], "ζ = 1/2": [-17, -16, -14, 11, 12, 12, 14, 16, 21, 22, 22, 26, 27, 29, 29, 30, 36, 38, 40, 41, 41, 43, 50, 50, 53, 56, 58, 62, 63, 71, 75, 77, 77, 78, 83, 83, 86, 87, 88, 89, 94, 99, 101, 102, 106, 109, 111, 114, 118, 120, 121, 122, 127, 129, 146, 152, 152, 153, 160, 162, 170, 172, 173, 181, 191, 191, 198, 207, 207, 216, 256, 258, 287, 289, 291, 292, 293, 300, 301, 302, 304, 306, 306, 319]}, "(0, 0, ζ)": {"ζ = 0": [-30, -17, -17, 0, 0, 0, 8, 8, 10, 14, 20, 20, 28, 28, 28, 34, 34, 35, 35, 36, 42, 47, 48, 53, 53, 55, 55, 57, 68, 68, 79, 79, 80, 80, 81, 83, 83, 92, 92, 92, 94, 94, 98, 105, 106, 107, 107, 113, 120, 120, 125, 125, 132, 137, 143, 150, 153, 153, 157, 157, 174, 174, 178, 178, 192, 192, 200, 200, 204, 229, 256, 260, 288, 288, 291, 291, 293, 300, 302, 302, 305, 305, 307, 309], "ζ = 3/4*": [-17, -17, 6, 6, 10, 11, 11, 12, 17, 20, 20, 24, 24, 28, 29, 29, 32, 34, 35, 35, 37, 48, 51, 53, 53, 60, 61, 61, 63, 63, 78, 78, 80, 81, 82, 82, 85, 85, 87, 87, 100, 100, 101, 103, 106, 111, 111, 112, 119, 120, 120, 124, 124, 131, 152, 152, 152, 153, 156, 156, 171, 171, 178, 178, 194, 194, 200, 200, 204, 223, 257, 259, 288, 288, 290, 290, 295, 300, 302, 302, 305, 306, 310, 310], "ζ = 3/2": [-11, -11, -11, -11, 12, 12, 19, 19, 19, 19, 30, 30, 30, 30, 30, 30, 36, 36, 40, 40, 40, 40, 54, 54, 58, 58, 58, 58, 62, 62, 65, 65, 79, 79, 79, 79, 90, 90, 90, 90, 102, 102, 108, 108, 108, 108, 113, 113, 118, 118, 121, 121, 121, 121, 154, 154, 154, 154, 157, 157, 173, 173, 173, 173, 198, 198, 198, 198, 210, 210, 258, 258, 288, 288, 288, 288, 299, 299, 303, 303, 308, 308, 308, 308]}}, "density_of_states": {"bin_width_cm-1": 20, "percent_of_modes": [5, 14, 8, 8, 10, 10, 5, 6, 6, 4, 4, 0, 2, 0, 7, 7], "percent_imaginary": 4.4}, "mean_frequency_cm-1": null, "zero_point_energy_meV_per_atom": null, "vibrational_entropy_J_per_K_mol_atoms": null, "isochoric_heat_capacity_J_per_K_mol_atoms": null}, "structure": {"cell": {"a": 12.248, "c": 17.315}, "sites": [["In", "12c", 0, 0, 0.1465], ["In", "18e", 0.3216, 0, 0.25], ["Cl", "18e", 0.8414, 0, 0.25], ["Cl", "36f", 0.0101, 0.1835, 0.4144]], "relaxed_in": "r²SCAN+rVV10", "starting_structure": "a measured one from the Crystallography Open Database"}, "ground_state": {"method": "r²SCAN+rVV10", "program": "our DFT code", "energy_above_hull_meV_per_atom": 19, "magnetic_order": "none"}, "notes_on_the_results": {"notes": ["There are imaginary modes at 4 of the 4 wavevectors that were calculated. The lowest calculated mode is 30i cm⁻¹ at Γ. It has 96% of its kinetic energy on Cl, and moves the atoms mostly perpendicular to c. Cl moves furthest. So the crystal would distort at 0 K, unless zero-point motion prevents it. Heat can make such a structure stable, which harmonic phonons can't show.", "The sums over the modes don't count as values, since they need every mode to be real. With every imaginary mode, which is 4.4% of all, taken as a real one of the same size, the sums over the zone give a mean frequency of 123 cm⁻¹, a zero-point energy of 22.9 meV per atom, and at 298 K an entropy of 47.8 and a heat capacity of 23.9 J/(K·mol of atoms). The lowest gap in the spectrum runs from 137 to 143 cm⁻¹."]}, "run_times": {"this_property": ["Our DFT code, r²SCAN+rVV10 single point, 70 runs: from 12 s (28 atoms, 32 k-points) to 72 s (56 atoms, 16 k-points) on 16 vCPUs (AMD EPYC), summing to 46 min.", "Our DFT code, r²SCAN DFPT permittivity and Born charges with their ground state (28 atoms, 3×3×3 k-mesh, further k-points of its own for the field's response): 27 s on 16 vCPUs (AMD EPYC).", "phonopy, phonon spectrum and thermal properties from given force constants (28 atoms): 3 s on 4 vCPUs (AMD EPYC).", "phonopy, phonon density of states from given force constants (28 atoms): 2 s on 4 vCPUs (AMD EPYC).", "phonopy, phonon dispersion from given force constants (28 atoms): 2 s on 4 vCPUs (AMD EPYC).", "Together these used 12 vCPU-hours."]}}